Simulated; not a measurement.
{"formula": "Y3PtGa3Ge2", "space_group": "P-62m", "property": "relaxed structure and formation energy", "method": {"name": "r²SCAN", "program": "dft", "known_error": "On alloys and other crystals with few anions or none in our tests, it missed measured formation enthalpies by 0.05 eV per atom and volumes by 1.5% on average. Its competing phases and elements may have used any of our builds. Put on one zero, their energies agreed within 0.13 meV per atom in nine of ten, but about one magnetic run in fifty ended in another state."}, "notes": ["A learned potential took the relaxation's first steps, and DFT finished it. No distortion of lower symmetry was looked for, except any that an order of spins or orbitals brings, so the crystal may be unstable against one.", "The values with spin–orbit coupling rest on a further run, with no atom moved. All the others leave it out.", "The hull is built from a list of measured and predicted phases of these elements, in the same method. Most of those were relaxed by a learned potential and then loosely by DFT, which in a few left the potential's cell as it was.", "In our tests the cohesive energies of 22 transition metals missed by 0.4 eV per atom on average, and a compound carries its elements' errors in proportion.", "The states at the Fermi level are averaged over about 0.1 eV.", "The formation energy is relative to hcp Y (ferromagnetic in r²SCAN, unlike the real metal; the moments lower that metal by about 40 meV per Y atom), fcc Pt, α-Ga and diamond Ge.", "Our list of phases has no other structure of this formula, so none was compared."], "values": {"formation_energy_eV_per_atom": -0.907, "energy_above_hull_meV_per_atom": 12, "cohesive_energy_eV_per_atom": 4.72, "band_gap_eV": 0.0, "states_at_fermi_level_per_eV_per_atom": 0.38, "unenhanced_sommerfeld_coefficient_mJ_per_K2_per_mol_of_atoms": 0.89, "density_g_per_cm3": 7.59, "volume_Å3_per_atom": 19.84, "magnetic_order": "none", "formation_energy_with_spin_orbit_eV_per_atom": -0.904, "band_gap_with_spin_orbit_eV": 0.0, "states_at_fermi_level_with_spin_orbit_per_eV_per_atom": 0.38, "dimensions_of_bonding": 3, "is_polar": false, "nearest_neighbours_Å": {"Pt–Ga": 2.67, "Ga–Ge": 2.75, "Y–Pt": 2.89}, "neighbours": {"Y": "1 Pt at 2.89 Å, 4 Ge at 2.98 Å, 6 Ga (2 at 3.25 and 4 at 3.27 Å) and 4 Y at 3.66 Å", "Pt": "6 Ga at 2.67 Å and 3 Y at 2.89 Å", "Ga": "2 Pt at 2.67 Å, 2 Ge at 2.75 Å, 2 Ga at 2.84 Å and 6 Y (2 at 3.25 and 4 at 3.27 Å)", "Ge": "3 Ga at 2.75 Å and 6 Y at 2.98 Å"}, "lowest_mixture_of_other_formulas": [{"formula": "YPtGa2", "space_group": "Cmcm", "share_of_atoms": 0.296, "formation_energy_eV_per_atom": -1.015, "structure_is_by_analogy": true}, {"formula": "YGa2", "space_group": "P6/mmm", "share_of_atoms": 0.278, "formation_energy_eV_per_atom": -0.773, "structure_is_from": "the Materials Project"}, {"formula": "Y2Ge3", "space_group": "Fmmm", "share_of_atoms": 0.278, "formation_energy_eV_per_atom": -0.826, "structure_is_from": "our own calculations"}, {"formula": "Y3Pt2Ge3", "space_group": "Cmcm", "share_of_atoms": 0.148, "formation_energy_eV_per_atom": -1.174, "structure_is_from": "Alexandria"}], "energy_above_that_mixture_meV_per_atom": 12}, "structure": {"cell": {"a": 7.002, "c": 4.206}, "sites": [["Y", "3f", 0.4122, 0, 0], ["Pt", "1a", 0, 0, 0], ["Ga", "3g", 0.7658, 0, 0.5], ["Ge", "2d", "1/3", "2/3", 0.5]], "relaxed_in": "r²SCAN", "before_relaxation": {"source": "a calculated one from the Alexandria database", "space_group": "P-62m", "cell": {"a": 7.089, "c": 4.212}, "sites": [["Y", "3f", 0.4105, 0, 0], ["Pt", "1a", 0, 0, 0], ["Ga", "3g", 0.7651, 0, 0.5], ["Ge", "2d", "1/3", "2/3", 0.5]]}}, "notes_on_the_results": {"notes": ["The relaxed crystal is itself among the listed phases, one from Alexandria.", "No lower state came from starting with parallel spins."]}, "run_times": {"relaxation_and_ground_state": ["The learned potential PET-MAD, first guess at the structure, which DFT may not use (9 atoms): 16 s on 4 vCPUs (AMD EPYC).", "r²SCAN single point, 5 runs (9 atoms): from 10 s (225 k-points, light settings) to 20 s (225 k-points, spin-polarised, light settings) on 4 vCPUs (AMD EPYC), summing to 83 s.", "r²SCAN relaxation (9 atoms, 243 k-points, 5 steps): 24 s on 4 vCPUs (AMD EPYC).", "r²SCAN single point with band energies (9 atoms, 360 k-points, bands at 134 k-points): 15 s on 16 vCPUs (AMD EPYC).", "r²SCAN single point with density of states (9 atoms, 112 k-points, 896-point k-mesh for the density of states): 17 s on 4 vCPUs (AMD EPYC).", "r²SCAN+SOC single point with density of states (9 atoms, 112 k-points, 896-point k-mesh for the density of states): 22 s on 16 vCPUs (AMD EPYC).", "Together these used 19 vCPU-minutes."]}}